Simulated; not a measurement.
{"formula": "Zr4SiTe2", "space_group": "I4/mcm", "property": "plasma frequency and Fermi velocity", "method": {"name": "r²SCAN", "program": "The DFT code and BoltzTraP2 26.3.1", "known_error": "In our tests on 28 metals, its plasma frequencies missed the measured ones by 13% in the median and were mostly too high, most of all in the magnets Fe and FeSn, at 1.7 and 2.6 times the measured."}, "notes": ["BoltzTraP2 interpolated the bands from 210 irreducible k-points. The sums over the Fermi surface are at 300 K, without spin–orbit coupling. The plasma frequency is Drude's, unscreened. All electrons are taken to have one mean free path λ, which isn't calculated. Correlations that make electrons heavier are left out."], "structure": {"cell": {"a": 10.975, "c": 5.214}, "sites": [["Zr", "16k", 0.083, 0.2018, 0], ["Si", "4a", 0, 0, 0.25], ["Te", "8h", 0.1462, 0.6462, 0]], "relaxed_in": "r²SCAN", "starting_structure": "a calculated one, made by putting other elements into a structure from the Materials Project or the Crystallography Open Database and relaxing it with the learned potential PET-OMat"}, "values": {"plasma_frequency_eV": 1.8, "rms_fermi_velocity_1e5_m_per_s": 2.13, "resistivity_times_mean_free_path_1e-16_ohm_m2": 36.3, "lowest_plasma_frequency_eV": 1.41, "highest_plasma_frequency_eV": 2.41, "resistivity_times_mean_free_path_along_best_axis_1e-16_ohm_m2": 22.4, "resistivity_times_mean_free_path_along_worst_axis_1e-16_ohm_m2": 52.7}, "ground_state": {"method": "r²SCAN", "program": "dft", "energy_above_hull_meV_per_atom": 33, "magnetic_order": "none"}, "notes_on_the_results": {"notes": ["The plasma frequency is 1.41 eV in the ab plane and 2.41 along c, with a root mean square of 1.80. On their own k-mesh, these sums have 0.62 states per eV and atom at the Fermi level.", "The resistivity times λ is 52.7 × 10⁻¹⁶ Ω m² in the ab plane and 22.4 along c, with a harmonic mean of 36.3."]}, "run_times": {"this_property": ["r²SCAN single point with band energies, 5 runs (14 atoms, 160 k-points): from 10 s (bands at 42 k-points) to 30 s (bands at 320 k-points) on 16 vCPUs (AMD EPYC), summing to 1.7 min.", "BoltzTraP2, band interpolation and Boltzmann transport, 3 runs (14 atoms, 9 bands): from 2 s (42 irreducible k-points) to 3 s (210 irreducible k-points) on 4 vCPUs (Intel Xeon), summing to 8 s.", "Together these used 28 vCPU-minutes."]}}